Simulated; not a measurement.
{"material": "amorphous Hf₇₅Sr₂₅ oxide", "nominal_atomic_percent": {"Hf": 27.27, "O": 63.64, "Sr": 9.09}, "how_its_cells_were_made": "The learned potential PET-MAD-S 1.6 cooled 6 melts of about 99 atoms (starting temperature 4300 to 4500 K) at 95 to 99 K/ps, with its pressure corrected to DFT's, to 45% of their starting temperature, and then to 300 K in a few ps. VASP, in r²SCAN+rVV10 without spin, then relaxed each glass's atoms and volume at 0 K. Springs kept the hot anions from pairing. So fast a quench leaves more disorder than a real glass has, and the composition may really crystallise or unmix.", "cell": "Number 4 of 6. One cell's values scatter about the glass's.", "atoms_in_the_cell": {"Hf": 27, "O": 63, "Sr": 9}, "structure": {"method": "A learned potential's quench, last relaxed in r²SCAN+rVV10 by our DFT code.", "cubic_cell_side_angstrom": 10.954, "positions_angstrom": {"Hf": [[0.79, 10.77, 10.2], [5.73, 10.86, 3.03], [10.54, 2.04, 4.91], [5.98, 5.25, 6.01], [7.11, 9.22, 0.77], [10.53, 10.37, 2.8], [3.77, 8.57, 0.85], [5.83, 6.64, 2.88], [3.94, 0.87, 10.89], [7.57, 3.82, 3.66], [0.19, 9.55, 6.47], [0.41, 6.99, 8.92], [8.27, 5.77, 10.65], [0.3, 7.36, 1.07], [2.68, 10.79, 4.87], [10.48, 4.58, 2.56], [0.09, 3.74, 9.93], [2.77, 5.2, 7.64], [5.41, 3.38, 9.42], [4.86, 3.05, 2.37], [10.73, 5.09, 5.89], [5.65, 7.01, 9.06], [2.77, 3.77, 4.69], [8.16, 10.47, 5.9], [8.68, 7.4, 7.3], [6.48, 0.05, 9.15], [8.85, 7.58, 3.85]], "O": [[2.19, 7.12, 8.19], [10.09, 1.33, 3.06], [6.5, 10.62, 4.82], [5.74, 8.96, 8.43], [10.9, 3.17, 6.54], [1.88, 5.46, 5.62], [7.96, 10.32, 10.28], [9.2, 6.86, 9.23], [2.07, 1.46, 10.62], [0.87, 3.45, 3.87], [5.77, 3.83, 7.56], [10.81, 1.8, 9.44], [10.04, 8.44, 2.33], [0.3, 3.52, 0.94], [4.15, 9.85, 3.98], [0.73, 5.87, 10.56], [7.15, 3.62, 5.61], [1.89, 8.97, 5.65], [4.49, 6.22, 7.38], [6.85, 6.61, 7.41], [5.43, 8.98, 2.01], [8.92, 1.3, 5.72], [5.03, 6.84, 4.67], [9.21, 9.48, 7.37], [0.96, 10.27, 8.22], [4.64, 2.9, 0.37], [9.07, 5.47, 6.81], [7.4, 5.84, 4.2], [3.65, 10.95, 6.62], [5.38, 10.25, 10.87], [7.01, 0.4, 7.3], [9.85, 9.62, 4.68], [9.5, 3.88, 4.4], [0.75, 0.53, 5.74], [9.16, 4.12, 9.86], [2.76, 10.06, 10.63], [7.01, 2.01, 9.68], [0.39, 8.54, 10.26], [4.63, 1.27, 9.05], [10.28, 6.25, 4.18], [6.08, 4.68, 2.25], [6.37, 5.11, 9.97], [0.7, 4.92, 8.21], [3.44, 4.22, 9.27], [4.04, 7.44, 10.21], [7.5, 7.73, 2.37], [3.1, 3.84, 2.58], [1.43, 10.59, 3.18], [1.97, 8.34, 1.62], [4.09, 6.79, 1.92], [4.26, 0.97, 1.97], [7.01, 7.47, 10.62], [6.34, 2.05, 3.34], [1.07, 5.92, 2.25], [10.63, 10.89, 0.84], [7.55, 10.66, 2.1], [9.51, 6.08, 1.23], [7.84, 8.25, 5.51], [3.14, 1.77, 4.4], [10.75, 7.44, 6.89], [3.08, 3.39, 6.65], [4.77, 4.17, 4.63], [8.68, 3.73, 1.96]], "Sr": [[1.87, 1.69, 7.72], [5.28, 1.87, 6.05], [3.21, 9.22, 8.33], [5.31, 8.8, 5.94], [8.42, 2.94, 7.6], [1.62, 1.84, 2.1], [8.75, 1.63, 0.63], [2.92, 5.18, 0.56], [2.43, 7.29, 3.9]]}}, "density": {"method": "The volume that VASP's r²SCAN+rVV10 gave after the learned potential's quench.", "known_error": "It was 4% from the measured density (root mean square) in 45 oxide glasses and dense films.", "g_per_cm3": 8.36}, "thermal_conductivity": {"method": "Calculated by the harmonic theory of Allen and Feldman, in r²SCAN+rVV10 without spin, by our plane-wave PAW DFT code. That relaxed the cell's atoms again at its volume, to 0.003 eV/Å, and found its force constants by perturbation theory, at 500 eV and Γ. They were interpolated to 4×4×4 wavevectors, with the long-ranged forces of the Born charges. A mode's diffusivity sums its couplings to the others by the heat flux, and we gave that sum's delta function a Gaussian's standard deviation of 1 meV, which is four spacings of the lower half of the modes. The modes have Bose–Einstein statistics, and the structure is frozen at every temperature. Anharmonicity, the long free paths of sound waves, any electrons' heat and a film's interfaces are left out.", "known_error": "It usually reads low, and it failed its check on films. For about 55 bulk oxide glasses at room temperature, it gave a median 0.8 of the measured value, and 0.65 to 1.1 for eight in ten. About a quarter of those were measured as diffusivities, which we multiplied by our own heat capacities. For 19 oxide and nitride films the median was 0.8 too, but that range was 0.5 to 1.6, and it predicted the changes between one laboratory's films no better than assuming none. In–Zn and In–Ga–Zn oxides read 0.45 to 0.75, and no oxide of Hf or Zr could be checked. Other temperatures are nearly unchecked, and the cold values can be much lower still, as Si₃N₄'s was at 100 K.", "at_300_k_w_per_m_k": 0.788, "along_x_y_and_z_at_300_k_w_per_m_k": [0.774, 0.781, 0.81], "by_temperature_w_per_m_k": {"100 K": 0.415, "150 K": 0.558, "200 K": 0.662, "250 K": 0.736, "300 K": 0.788, "400 K": 0.853, "500 K": 0.888, "600 K": 0.909}}, "dielectric_response": {"method": "Perturbation theory in r²SCAN+rVV10 by our DFT code, on a shifted 2×2×2 mesh, with the ions' part from the harmonic modes at Γ. One soft mode can dominate that part in a cell.", "known_error": "These weren't themselves checked against measurements. In 356 oxide cells both constants were a median 2% above those of a method in VASP, whose static constant erred by about 25% against measured oxides. That one was 1.6 to 1.8 times too high for five of nine films with much La or Zr, and only 0.4 to 0.6 of the four highest measured constants, those of Nb₂O₅, SrTa₂O₆, LaLuO₃ and a bismuth borate.", "electronic_dielectric_constant": 4.1, "static_dielectric_constant": 19.7, "mean_born_charges_e": {"Hf": 4.86, "O": -2.45, "Sr": 2.57}}, "run_times": ["r²SCAN+rVV10 relaxation, perturbation theory with a field and Allen–Feldman sums in our DFT code (99 atoms): 854 s on 16 vCPUs (AMD EPYC)."]}